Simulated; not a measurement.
{"material": "amorphous Si₈₇Mg₁₃ oxynitride with 80% N", "nominal_atomic_percent": {"Mg": 5.57, "N": 45.75, "O": 11.44, "Si": 37.25}, "how_its_cells_were_made": "The learned potential PET-MAD-S 1.6 cooled 6 melts of about 100 atoms (starting temperature 3800 to 4300 K) at 83 to 95 K/ps, with its pressure corrected to DFT's, to 45% of their starting temperature, and then to 300 K in a few ps. VASP, in r²SCAN+rVV10 without spin, then relaxed each glass's atoms and volume at 0 K. Springs kept the hot anions from pairing. So fast a quench leaves more disorder than a real glass has, and the composition may really crystallise or unmix.", "cell": "Number 4 of 6. One cell's values scatter about the glass's.", "atoms_in_the_cell": {"Mg": 5, "N": 46, "O": 12, "Si": 38}, "structure": {"method": "A learned potential's quench, last relaxed in r²SCAN+rVV10 by our DFT code.", "cubic_cell_side_angstrom": 10.469, "positions_angstrom": {"Mg": [[10.22, 8.46, 1.21], [3.67, 10.16, 7.39], [4.21, 3.17, 9.17], [0.81, 10.03, 6.87], [2.72, 3.49, 4.98]], "N": [[1.39, 6.02, 7.22], [2.54, 3.59, 7.0], [7.4, 3.65, 5.84], [3.14, 6.17, 1.55], [9.49, 4.71, 6.72], [5.61, 2.71, 7.73], [10.37, 7.21, 5.27], [7.02, 7.8, 2.76], [1.37, 2.2, 3.83], [5.13, 6.93, 4.85], [7.3, 8.37, 6.18], [6.13, 2.84, 1.95], [9.54, 6.19, 2.15], [6.81, 1.13, 10.05], [3.43, 3.52, 2.59], [1.56, 5.25, 4.0], [2.97, 1.54, 8.77], [7.65, 5.03, 0.44], [5.79, 5.13, 2.82], [4.8, 3.21, 4.85], [1.87, 1.33, 1.05], [0.28, 2.89, 9.97], [9.17, 7.21, 7.74], [9.54, 8.66, 3.43], [9.75, 0.66, 10.06], [5.74, 0.0, 2.09], [4.8, 9.43, 4.74], [1.6, 8.37, 0.41], [8.77, 7.57, 0.02], [8.43, 2.33, 8.19], [9.56, 3.96, 3.85], [3.7, 8.55, 2.67], [5.19, 4.85, 10.38], [2.33, 7.73, 5.01], [7.93, 6.14, 4.44], [4.8, 8.5, 7.26], [2.49, 0.87, 6.17], [1.03, 4.42, 1.6], [6.46, 7.01, 8.97], [7.96, 9.47, 8.77], [3.31, 0.78, 3.38], [10.26, 5.46, 9.63], [2.55, 4.73, 9.59], [0.79, 10.0, 4.48], [3.75, 7.3, 9.59], [9.32, 9.67, 6.23]], "O": [[1.19, 7.68, 2.71], [7.73, 10.29, 3.85], [0.49, 1.57, 7.61], [4.21, 5.71, 7.66], [4.36, 1.78, 0.43], [7.3, 4.7, 8.32], [8.14, 9.85, 1.22], [9.86, 1.89, 2.07], [9.4, 1.37, 4.65], [3.61, 9.88, 10.15], [2.04, 9.17, 8.19], [6.78, 0.57, 7.1]], "Si": [[6.31, 6.48, 3.72], [10.22, 5.86, 7.88], [2.67, 5.05, 7.82], [5.09, 3.56, 3.22], [9.32, 10.17, 4.46], [4.46, 10.03, 3.16], [8.21, 3.8, 7.37], [0.73, 8.34, 4.13], [8.61, 4.68, 5.11], [2.14, 2.01, 7.4], [5.83, 3.15, 6.13], [2.02, 0.7, 4.57], [7.78, 9.77, 7.09], [2.49, 7.8, 1.73], [9.01, 7.86, 6.17], [0.07, 5.02, 2.92], [10.12, 2.35, 3.63], [6.81, 1.68, 8.36], [3.68, 5.82, 10.44], [6.63, 5.44, 9.56], [1.4, 6.41, 5.51], [8.16, 10.46, 10.17], [5.64, 8.35, 5.82], [4.86, 7.21, 8.29], [8.61, 7.23, 3.21], [6.31, 4.47, 1.32], [9.08, 6.01, 0.44], [3.83, 7.98, 4.3], [2.53, 2.01, 2.51], [9.94, 1.91, 8.84], [2.62, 8.64, 9.61], [0.21, 1.65, 0.69], [8.07, 7.78, 9.0], [0.95, 4.4, 10.3], [5.85, 1.39, 1.04], [2.46, 4.92, 2.47], [7.15, 9.54, 2.52], [3.07, 0.93, 10.29]]}}, "density": {"method": "The volume that VASP's r²SCAN+rVV10 gave after the learned potential's quench.", "known_error": "It was 4% from the measured density (root mean square) in 45 oxide glasses and dense films.", "g_per_cm3": 2.93}, "thermal_conductivity": {"method": "Calculated by the harmonic theory of Allen and Feldman, in r²SCAN+rVV10 without spin, by our plane-wave PAW DFT code. That relaxed the cell's atoms again at its volume, to 0.003 eV/Å, and found its force constants by perturbation theory, at 500 eV and Γ. They were interpolated to 4×4×4 wavevectors, with the long-ranged forces of the Born charges. A mode's diffusivity sums its couplings to the others by the heat flux, and we gave that sum's delta function a Gaussian's standard deviation of 1.7 meV, which is four spacings of the lower half of the modes. The modes have Bose–Einstein statistics, and the structure is frozen at every temperature. Anharmonicity, the long free paths of sound waves, any electrons' heat and a film's interfaces are left out.", "known_error": "It usually reads low, and it failed its check on films. For about 55 bulk oxide glasses at room temperature, it gave a median 0.8 of the measured value, and 0.65 to 1.1 for eight in ten. About a quarter of those were measured as diffusivities, which we multiplied by our own heat capacities. For 19 oxide and nitride films the median was 0.8 too, but that range was 0.5 to 1.6, and it predicted the changes between one laboratory's films no better than assuming none. In–Zn and In–Ga–Zn oxides read 0.45 to 0.75, and no oxide of Hf or Zr could be checked. Other temperatures are nearly unchecked, and the cold values can be much lower still, as Si₃N₄'s was at 100 K.", "cautions": ["Some of these results are doubtful; see the notes after them."], "at_300_k_w_per_m_k": 1.33, "along_x_y_and_z_at_300_k_w_per_m_k": [1.28, 1.25, 1.47], "by_temperature_w_per_m_k": {"100 K": 0.492, "150 K": 0.793, "200 K": 1.03, "250 K": 1.2, "300 K": 1.33, "400 K": 1.51, "500 K": 1.61, "600 K": 1.68}, "notes_on_the_results": {"cautions": ["In this cell, halving or doubling the Gaussian changes the value at 100 K by 17%."]}}, "dielectric_response": {"method": "Perturbation theory in r²SCAN+rVV10 by our DFT code, on a shifted 2×2×2 mesh, with the ions' part from the harmonic modes at Γ. One soft mode can dominate that part in a cell.", "known_error": "These weren't themselves checked against measurements. In 356 oxide cells both constants were a median 2% above those of a method in VASP, whose static constant erred by about 25% against measured oxides. That one was 1.6 to 1.8 times too high for five of nine films with much La or Zr, and only 0.4 to 0.6 of the four highest measured constants, those of Nb₂O₅, SrTa₂O₆, LaLuO₃ and a bismuth borate.", "electronic_dielectric_constant": 3.68, "static_dielectric_constant": 7.96, "mean_born_charges_e": {"Mg": 2.15, "N": -2.38, "O": -1.99, "Si": 3.23}}, "run_times": ["r²SCAN+rVV10 relaxation, perturbation theory with a field and Allen–Feldman sums in our DFT code (101 atoms): 411 s on 16 vCPUs (AMD EPYC)."]}